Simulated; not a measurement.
{"formula": "Sr2P2S6", "space_group": "P2_1/c", "property": "core-level shift in X-ray photoemission", "of": {"line": "S 2p", "reference": "2H-TaS₂, in space group 194"}, "method": {"name": "r²SCAN without spin–orbit coupling, with a core electron taken out of one atom in a supercell of 40 atoms, and the valence electrons relaxed (ΔSCF). Our own script subtracts the reference crystal's result", "program": "VASP 6.6.1, with our DFT code and pydefect 0.10.1 for a charged supercell's images", "known_error": "In our tests on 31 lines of mostly covalent crystals with a gap and no oxygen or halogen, it missed the measured shifts by 0.3 eV on average, usually too high, and by about 0.9 in diamond, AlN and ZnS, while in ionic oxides most shifts were about 1 eV too high."}, "notes": ["The hole leaves the supercell charged. The screening part includes a correction of +0.46 eV for its periodic images, with the electrons' permittivity of 4.5 to 4.6 that our DFT code gives in r²SCAN.", "Counted from the valence band's top, as the known error's measurements of such crystals are too, a shift tells as much of that top as of the atom's charge. Counted from the Fermi level, as most spectra are, the line would lie higher by up to that top's real distance from the conduction band. The top is r²SCAN's, whose error differs between kinds of state, so a small shift between two crystals with unlike tops may be the functional's.", "The sites of S are numbered as the structure lists them, and a value without a site is the mean over its atoms.", "A positive shift is a higher binding energy than the reference's. The initial-state part is from the level's depth in the ground state, and the screening part is positive where the hole is screened less well than in the reference. Satellites, vibrations and surfaces are left out.", "The level's depth is from the crystal's own cell, and the screening part from two runs of the supercell with the same settings, with the hole and without. There the hole's atom is a species of its own, and the others may have softer PAW files.", "The reference was calculated at its measured structure.", "The remaining notes are on the crystal's structure and ground state.", "The gap in r²SCAN is typically 20 to 30% too narrow, by our tests."], "values": {"binding_energy_from_the_valence_band_top_eV": 160.79, "binding_energy_shift_eV": -0.02, "initial_state_part_eV": -1.03, "screening_part_eV": 1.01, "binding_energy_from_the_valence_band_top_by_site_eV": {"S1": 160.8, "S2": 160.82, "S3": 160.75}, "binding_energy_shift_by_site_eV": {"S1": -0.01, "S2": 0.01, "S3": -0.06}, "initial_state_part_by_site_eV": {"S1": -1.03, "S2": -1.0, "S3": -1.07}, "screening_part_by_site_eV": {"S1": 1.02, "S2": 1.01, "S3": 1.01}, "counted_from": "the valence band's top", "reference_counted_from": "the Fermi level"}, "structure": {"cell": {"a": 6.718, "b": 7.63, "c": 11.441, "beta": 124.26}, "sites": [["Sr", "4e", 0.2092, 0.1133, 0.2493], ["P", "4e", 0.1285, 0.6071, 0.0655], ["S", "4e", 0.0894, 0.2024, 0.9415], ["S", "4e", 0.2794, 0.688, 0.9633], ["S", "4e", 0.3602, 0.5037, 0.2588]], "relaxed_in": "r²SCAN", "starting_structure": "a calculated one from the Materials Project"}, "ground_state": {"method": "r²SCAN", "program": "our DFT code", "energy_above_hull_meV_per_atom": 0, "magnetic_order": "none"}, "run_times": {"this_property": ["Our DFT code, r²SCAN DFPT permittivity and Born charges with their ground state (20 atoms, 24 k-points, 192-point k-mesh for the field's response in a reduced basis): 96 s on 16 vCPUs (AMD EPYC).", "pydefect, image-charge correction: 2 s on 4 vCPUs (AMD EPYC).", "Its runs, timed or not, include those on its reference."]}}